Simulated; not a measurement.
{"formula": "Tl2TcClF5", "space_group": "I4mm", "property": "band gap", "method": {"name": "HSE06, without phonons or spin–orbit coupling", "program": "dft", "known_error": "In our one test on a magnet of a 4d or 5d metal HSE06's gap was about 2 eV wider than the measured one, and in 44 magnetic insulators of 3d metals it missed by 0.7 eV on average."}, "notes": ["Whether the gap is direct is judged in the zone of the magnetic cell, which is twice as large as the crystal's primitive cell and folds its bands.", "Excitations within a partly filled d shell can absorb light far below this gap.", "Spin–orbit coupling, which is left out, may change this gap.", "The remaining notes are on the crystal's structure and ground state.", "r²SCAN can choose the wrong magnetic order, or give one to a crystal that really has none."], "structure": {"cell": {"a": 6.467, "c": 8.357}, "sites": [["Tl", "4b", 0, 0.5, 0], ["Tc", "2a", 0, 0, 0.2481], ["Cl", "2a", 0, 0, 0.9665], ["F", "2a", 0, 0, 0.4794], ["F", "8c", 0.2124, 0.2124, 0.2501]], "relaxed_in": "r²SCAN", "starting_structure": "a calculated one from the Alexandria database"}, "values": {"band_gap_eV": 3.88, "gap_type": "indirect", "least_direct_gap_eV": 3.94, "band_gap_with_spin_orbit_eV": null}, "ground_state": {"method": "r²SCAN", "program": "dft", "energy_above_hull_meV_per_atom": 34, "band_gap_eV": 2.59, "band_gap_with_spin_orbit_eV": 2.49, "magnetic_order": "antiferromagnetic"}, "notes_on_the_results": {"notes": ["HSE06 with spin–orbit coupling isn't set up here for magnets. The change that the coupling makes in r²SCAN would leave a gap of 3.77 eV, but what it does to this partly filled shell there needn't hold in HSE06."]}, "run_times": {"this_property": ["HSE06 single point with band energies (18 atoms, 32 k-points, bands at 1 k-point, spin-polarised): 18 s on 16 vCPUs (AMD EPYC)."]}}